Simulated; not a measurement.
{"formula": "RbTl2SnBr5", "space_group": "Cmcm", "property": "Bader charges", "method": {"name": "r²SCAN+rVV10, with Bader's analysis of the density", "program": "our DFT code", "known_error": "In our tests on over 100 crystals, our DFT code's and VASP's mean charges of an element differed by 0.01 e in the median, and by about 0.3 e at most, in perchlorates, where our DFT code's match a calculation with all the electrons."}, "notes": ["Sites are numbered by element in the order of the structure's list, and are given only where an element's atoms differ by 0.05 e or more.", "A Bader charge is not an oxidation state: in a salt it's usually smaller, and in an alloy it also counts how the atoms share the space.", "Our own script averages the atoms' charges, and gives any maximum of the density on a bond between two like atoms of a non-metal or metalloid to those atoms.", "The values leave out spin–orbit coupling.", "The remaining notes are on the crystal's structure and ground state.", "Without spin–orbit coupling, the gap in r²SCAN+rVV10 of a halide of Tl or Pb is typically about 10% too narrow.", "With spin–orbit coupling a gap in r²SCAN+rVV10 is usually too narrow, so it needn't be nearer the real one than the gap without."], "structure": {"cell": {"a": 5.629, "b": 15.513, "c": 14.547}, "sites": [["Rb", "4c", 0, 0.2371, 0.25], ["Tl", "8f", 0, 0.3823, 0.0043], ["Sn", "4c", 0, 0.9458, 0.25], ["Br", "4c", 0, 0.4597, 0.25], ["Br", "8f", 0, 0.067, 0.1092], ["Br", "8f", 0, 0.215, 0.6057]], "relaxed_in": "r²SCAN+rVV10", "starting_structure": "a calculated one from the Alexandria database"}, "values": {"mean_charges_e": {"Rb": 0.85, "Tl": 0.68, "Sn": 1.16, "Br": -0.67}, "charges_of_unlike_sites_e": {"Br1": -0.66, "Br2": -0.65, "Br3": -0.7}, "mean_basin_volumes_Å3": {"Rb": 28.5, "Tl": 33.4, "Sn": 23.1, "Br": 38.9}}, "ground_state": {"method": "r²SCAN+rVV10", "program": "our DFT code", "energy_above_hull_meV_per_atom": 57, "magnetic_order": "none"}, "notes_on_the_results": {"notes": ["The remaining notes are on the crystal's structure and ground state.", "The crystal's relaxation began in space group Cmc2_1 with 18 atoms in the primitive cell, and ended within 0.03 Å of the higher symmetry of space group Cmcm."]}, "run_times": {"this_property": ["Our DFT code, r²SCAN+rVV10 single point with Bader charges (18 atoms, 80 k-points): 16 s on 16 vCPUs (AMD EPYC)."]}}